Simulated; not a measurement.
{"formula": "K3BiPu2O9", "space_group": "Cm", "property": "magnetic ground state among collinear orders", "method": {"name": "r²SCAN", "program": "dft", "known_error": "On compounds of Ce, Yb and the actinides in our tests, it told rightly whether a magnet has a net moment or is an antiferromagnet in 29 of 41, and gave moments to 30 of 43 that have no magnetic order."}, "notes": ["The moments are spins alone, and a site's is that within a sphere whose radius is about 0.4 of its atom's shortest bond.", "A label such as Pu1 counts that element's sites, in the structure's order.", "The values with spin–orbit coupling rest on a further run, with no atom moved and the spins started along c. All the others leave it out. A small change in an actinide's spin doesn't show that the coupling matters little.", "A partly filled 5f shell has several states in r²SCAN, and a calculation can end in one that is up to 0.1 eV per atom above the lowest, with another gap and another ranking of the magnetic orders. An order of the 5f electrons can distort a crystal far more here than it really does: in our tests it strained a cubic one by 3.5%.", "The moments on plutonium are the spins alone, without the orbital moment, which opposes the spin and is usually as large or larger. The real moments on plutonium, and their order, may be quite different, or they may vanish.", "r²SCAN puts the filled 5f levels of plutonium too high and the empty ones too low, so the real gap may be much wider than r²SCAN's, as it was by 1.5 to 2 eV in our tests of three dioxides.", "With spin–orbit coupling a gap in r²SCAN is usually too narrow, so it needn't be nearer the real one than the gap without."], "caution": "Some of these results are doubtful; see the notes after them.", "structure": {"cell": {"a": 10.568, "b": 6.097, "c": 7.579, "beta": 90.79}, "sites": [["K", "2a", 0, 0, 0], ["K", "2a", 0.3301, 0, 0.6608], ["K", "2a", 0.665, 0, 0.317], ["Bi", "2a", 0.3444, 0, 0.1606], ["Pu", "2a", 0.6596, 0, 0.8189], ["Pu", "2a", 0.9921, 0, 0.4985], ["O", "2a", 0.144, 0, 0.3788], ["O", "2a", 0.506, 0, 0.0053], ["O", "2a", 0.8361, 0, 0.624], ["O", "4b", 0.0737, 0.2614, 0.6736], ["O", "4b", 0.2464, 0.2737, 0.9523], ["O", "4b", 0.4195, 0.2552, 0.3297]], "relaxed_in": "r²SCAN", "starting_structure": "a calculated one from the Alexandria database"}, "values": {"magnetic_order": "antiferromagnetic", "kind_of_order_is_decided_in_this_method": true, "net_moment_μB_per_formula_unit": 0.0, "site_moments_μB": {"Pu1": [1.93, -1.93], "Pu2": [1.86, -1.86], "O4": [0.09, -0.09], "O3": [0.09, -0.09], "O5": [0.1, -0.1], "O1": [0.12, -0.12]}, "with_spin_orbit": {"sizes_of_spin_moments_μB": {"Pu": 1.71}}, "without_it_on_the_same_k_points": {"sizes_of_spin_moments_μB": {"Pu": 1.89}}, "list_of_orders_from_another_structure_or_filling": [{"order": "the ground state's order (spins opposed in none of the Pu1–Pu2 pairs at 4.27 Å, none at 4.30 Å and all at 6.19 Å)", "energy_meV_per_magnetic_atom": -4.1}, {"order": "spins opposed in none of the Pu1–Pu2 pairs at 4.27 Å, all at 4.30 Å and all at 6.19 Å", "energy_meV_per_magnetic_atom": -3.1}, {"order": "spins opposed in all of the Pu1–Pu2 pairs at 4.27 Å, none at 4.30 Å and all at 6.19 Å", "energy_meV_per_magnetic_atom": -1.1}, {"order": "spins opposed in all of the Pu1–Pu2 pairs at 4.27 Å, all at 4.30 Å and all at 6.19 Å", "energy_meV_per_magnetic_atom": -0.6}, {"order": "parallel spins", "energy_meV_per_magnetic_atom": 0}]}, "ground_state": {"method": "r²SCAN", "program": "dft", "energy_above_hull_meV_per_atom": 33}, "notes_on_the_results": {"notes": ["By their coarse meshes of k-points, the list's energies can be several meV off.", "The runs in the list of orders had another structure, spin state or filling of the orbitals than the ground state, so their energies don't measure the coupling of its spins.", "The crystal's relaxation began in space group P-3m1 with 15 atoms in the primitive cell, and didn't keep that symmetry.", "Spins are parallel out to 6.10 Å, and opposed in all of the Pu1–Pu2 pairs at 6.19 Å and in all at 6.26 Å. The spins form (001) layers 2.4 to 5.2 Å apart, two up and two down. The pairs that O bridges at over 140° are Pu–O–Pu at 4.27 Å (175°) and 4.30 Å (172°), all parallel.", "This is the lowest state found from 19 collinear starts. The list's distances and energies, per Pu, are from rougher runs with fewer k-points, on one structure close to the final one. With the two compared states relaxed and with the full k-points, this state lies 4.0 meV per Pu below parallel spins. The list leaves out further states, from +3.9 up.", "The starting structure's symmetry leaves electrons in a partly filled degenerate level, so strains that split it were tried too, and led to this state.", "Parallel spins gain 272 meV per Pu on leaving the crystal's symmetry, under which the electrons share a degenerate level's orbitals equally. That comes from filling some of those orbitals rather than others, together with the distortion, and mostly from the filling if the atoms hardly move. The comparison of the orders allows for it.", "Spin–orbit coupling, which the search of orders leaves out, splits an f shell's levels by itself, so the real crystal may gain nothing by distorting."]}}